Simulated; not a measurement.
{"reaction": "GaF3 + NH3 → GaF2(NH2) + HF", "what": "Exchange of F in gallium trifluoride with NH3, in the gas", "ligands": {"NH2": "amido"}, "about": "Each species is calculated as one uncharged molecule in vacuum, in its lowest form found, whatever its form in a real solid, liquid or vapour. Molecules are chosen to fill series, and some have never been made.", "series": ["Exchange of F in MF3 with NH3, in the gas", "Exchange of X in GaX3 with NH3, in the gas", "Exchange of F in GaF3 with a co-reactant, in the gas"], "method": {"program": "The DFT code, in Gaussian basis sets, with all electrons and scalar relativity (X2C).", "structures": "Shapes, conformers and spins were searched with the learned potential OrbMol-v2. The lowest few of each spin were then relaxed in PBE0-D3(BJ), which also gave the harmonic vibrations. That used x2c-TZVPPall on C and H, and the energies' basis on other atoms.", "energies": "Single points on those structures, each with a search for lower electronic states, in x2c-TZVPPall (quadruple zeta from K on) with added diffuse functions, and with no counterpoise correction. Open shells are unrestricted, and so is a singlet where that lowers it. Each species has the spin that is lowest in ωB97M-V, which is the main method. ωB97M(2) is a double hybrid.", "CCSD(T)": "On restricted Hartree–Fock orbitals, in x2c-TZVPPall, plus MP2's change on going to x2c-QZVPPall with added diffuse functions. Hf to Hg instead have cc-pwCVTZ-PP and cc-pwCVQZ-PP, with core potentials. The valence is correlated, with any shells just under it, and the rest is frozen. It isn't extrapolated to a complete basis.", "thermal_terms": "An ideal gas at 1 bar, of rigid rotors with PBE0-D3(BJ)'s unscaled harmonic vibrations. The entropy of modes under about 100 cm⁻¹ is damped by Grimme's formula. Only one conformer counts, so entropies and free energies of floppy molecules are rough. All the methods share these terms, and the spin–orbit shift.", "charges_and_bond_orders": "Intrinsic charges and spin populations come from the DFT code's own form of intrinsic atomic orbitals, and bond orders are Wiberg–Mayer indices in similar orbitals.", "spin_orbit_coupling": "Only degenerate radicals' first-order lowering is counted, from their PBE0 orbitals, or for a free atom from the DFT code's built-in PBE atom."}, "check_against_measurements": "This reaction counts as unchecked, as the check had too few cases like it. On 30 measured exchange enthalpies (nearly all the mean, per ligand, of replacing all of a centre's halides, methyls or hydrides with HF or water), ωB97M-V is off by a mean of 5 kJ/mol (11%), and passes the marks that were set beforehand.", "check_of_the_search": "Of 139 random reactions that were searched again, with 2.5 times the effort and other random starts, 0 of 263 species and 2 of 32 saddles came out over 4 kJ/mol lower. The largest fall in a barrier was 41 kJ/mol (13%). The reaction enthalpies moved by a mean of 0.1 kJ/mol (0.04%). That leaves out 1 whose repeat hadn't ended.", "products_less_reactants": {"enthalpy_at_298_K_kJ_per_mol": {"ωB97M-V": 18.1, "PBE0-D3(BJ)": 16.3, "r²SCAN-D4": 23.0, "ωB97M(2)": 19.2, "CCSD(T)": 13.8}, "agreement": "The 5 values agree on its sign. They span 9 kJ/mol, or 51% of ωB97M-V's.", "its_parts_kJ_per_mol": {"ωB97M-V electronic energy": 21.2, "spin–orbit shift": 0.0, "PBE0-D3(BJ) zero-point energy": -4.3, "heating to 298 K": 1.1}, "PBE0-D3(BJ)_entropy_at_298_K_J_per_mol_K": 3, "ωB97M-V_Gibbs_energy_at_1_bar_kJ_per_mol": {"298 K": 17, "500 K": 16, "700 K": 14}, "D3(BJ)_dispersion's_part_of_PBE0's_value_kJ_per_mol": -1.7}, "barrier": {"path": "One step, in the reactant's spin, in which one molecule of the co-reactant binds to the centre, and passes a hydrogen to the leaving ligand's donor atom. No other mechanism was searched, and one may be faster. Any complex of the two reactants isn't calculated here. Where a Lewis acid meets a base such as NH3 or H2O, the barrier from their complex can be higher by 100 kJ/mol or more.", "no_result": "The search ended on a saddle point, at -12 kJ/mol from the separate reactants in ωB97M-V's enthalpy, but there the moving hydrogen is 3.2 Å from the N that it leaves or joins, with almost no bond to it. So that is the top of a whole molecule's turning or parting, and isn't taken as this step's barrier. The transfer itself may have no saddle, or one that was missed."}, "species": [{"species": "GaF3", "name": "gallium trifluoride", "formula": "F3Ga", "spin": "singlet", "starts_relaxed": {"by the learned potential": 16, "by DFT, until clearly higher": 3}, "in_PBE0-D3(BJ)": {"bonds_to_the_centre": [{"ligand": "F", "count": 3, "distances_Å": {"Ga–F": 1.715}, "bond_order": 0.74, "relaxed_force_constant_N_per_m": 473, "ligand's_intrinsic_charge_e": -0.54}], "angles_degrees": {"F–Ga–F": [120]}, "centre's_charge_e": {"intrinsic": 1.61, "Bader": 2.08}, "dipole_moment_D": 0.01, "highest_filled_level_eV": -11.87, "orbital_gap_eV": 9.35, "zero_point_energy_kJ_per_mol": 16.5, "entropy_at_298_K_J_per_mol_K": 292, "strongest_harmonic_infrared_bands_[cm⁻¹,km/mol]": [[185, 59], [200, 58], [757, 224]], "atoms_Å": "Ga 0.000 0.000 0.000; F 0.340 1.024 -1.333; F 1.216 -0.320 1.166; F -1.557 -0.701 0.165"}}, {"species": "NH3", "name": "ammonia", "formula": "H3N", "smiles": "N", "spin": "singlet"}, {"species": "GaF2(NH2)", "name": "amidodifluorogallium", "formula": "H2F2GaN", "spin": "singlet", "starts_relaxed": {"by the learned potential": 24, "by DFT, until clearly higher": 3}, "in_PBE0-D3(BJ)": {"bonds_to_the_centre": [{"ligand": "F", "count": 2, "distances_Å": {"Ga–F": 1.731}, "bond_order": 0.7, "relaxed_force_constant_N_per_m": 435, "ligand's_intrinsic_charge_e": -0.56}, {"ligand": "NH2", "count": 1, "distances_Å": {"Ga–N": 1.782}, "bond_order": 1.03, "relaxed_force_constant_N_per_m": 339, "ligand's_intrinsic_charge_e": -0.3}], "angles_degrees": {"F–Ga–F": [115], "F–Ga–N": [123]}, "centre's_charge_e": {"intrinsic": 1.42, "Bader": 1.93}, "dipole_moment_D": 3.3, "highest_filled_level_eV": -8.47, "orbital_gap_eV": 6.99, "zero_point_energy_kJ_per_mol": 78.0, "entropy_at_298_K_J_per_mol_K": 315, "strongest_harmonic_infrared_bands_[cm⁻¹,km/mol]": [[194, 82], [296, 128], [718, 99], [765, 89], [3726, 50]], "atoms_Å": "Ga 0.000 0.000 0.000; F 0.261 -1.446 -0.916; F 1.307 1.134 -0.049; N -1.539 0.343 0.830; H -1.585 1.073 1.521; H -2.182 -0.406 1.025"}}, {"species": "HF", "name": "hydrogen fluoride", "formula": "HF", "smiles": "F", "spin": "singlet"}], "run_times": ["search over shapes, conformers and spins, with the learned potential OrbMol-v2, 4 runs (2 to 6 atoms): 10 to 25 s each on 4 vCPUs (AMD EPYC).", "PBE0-D3(BJ) relaxations and vibrations, in the DFT code, 4 runs (2 to 6 atoms): 4 to 131 s each on 4 vCPUs (AMD EPYC).", "single points in four functionals, with PBE0's charges and bond orders, in the DFT code, 5 runs (2 to 8 atoms): 9 to 72 s each on 4 vCPUs (AMD EPYC, Intel Xeon).", "CCSD(T) in a triple-zeta basis, and MP2 in a quadruple-zeta one, in the DFT code, 3 runs (4 to 8 atoms): 7 to 117 s each on 8 vCPUs (AMD EPYC, Intel Xeon).", "CCSD(T) in a triple-zeta basis, and MP2 in a quadruple-zeta one, in the DFT code, 2 runs (2 to 4 atoms): 3 s each on 4 vCPUs (AMD EPYC).", "search for the saddle point, with the learned potential OrbMol-v2, 2 runs (8 atoms): 200 to 244 s each on 4 vCPUs (AMD EPYC).", "PBE0-D3(BJ) saddle search and vibrations, in the DFT code (8 atoms): 357 s on 4 vCPUs (Intel Xeon)."]}